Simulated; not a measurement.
{"formula": "FeOTe", "space_group": "Pmma", "property": "electric field gradients and quadrupole couplings", "method": {"name": "r²SCAN+rVV10", "program": "dft", "known_error": "In our tests on 74 crystals, none a known magnet or with a U, 83 quadrupole couplings lay typically 10% from the measured ones, but small ones can be far off, and in four salts with nearly degenerate d orbitals Fe's Mössbauer splittings were mostly 1.6 to 3 times too large."}, "notes": ["The gradients are for atoms at rest. Vzz is the tensor's principal value of largest size. A coupling is the size of eQVzz/h, for the isotope's tabulated quadrupole moment Q (Stone, IAEA, INDC(NDS)-0833, 2021).", "Spin–orbit coupling is left out, which can move the gradients at and beside Te. In our tests it moved some heavy elements' by next to nothing, and Bi's in Bi₂Se₃ by over half.", "The gradients are those of the magnetic state, whose order, uneven filling of the orbitals or slight distortion can give a site a gradient or an asymmetry that the structure's symmetry forbids. Where it makes a site's atoms differ, the largest is given. An NQR line leaves out the hyperfine field of that order, which would split it.", "The remaining notes are on the crystal's structure and ground state.", "Without a U, r²SCAN+rVV10 can turn an insulating oxide or halide with moments into a metal.", "r²SCAN+rVV10 can give a metal moments that are too large, or that the real one lacks, and can choose the wrong order."], "caution": "Some of these results are doubtful; see the notes after them.", "values": {"sites": {"Fe": {"Vzz_1e21_V_per_m2": 1.55, "asymmetry": 0.91}, "O": {"Vzz_1e21_V_per_m2": -4.79, "asymmetry": 0.01, "Vzz_axis": "along b", "isotope": "17O", "quadrupole_coupling_size_MHz": 2.97, "highest_NQR_line_MHz": 0.89}, "Te": {"Vzz_1e21_V_per_m2": -48.8, "asymmetry": 0.38}}}, "structure": {"cell": {"a": 4.439, "b": 5.799, "c": 3.898}, "sites": [["Fe", "2e", 0.25, 0, 0.2469], ["O", "2e", 0.25, 0, 0.7474], ["Te", "2f", 0.25, 0.5, 0.2504]], "relaxed_in": "r²SCAN+rVV10", "starting_structure": "a calculated one, made by putting other elements into a structure from the Materials Project or the Crystallography Open Database and relaxing it with the learned potential PET-OMat"}, "ground_state": {"method": "r²SCAN+rVV10", "program": "dft", "energy_above_hull_meV_per_atom": 217, "magnetic_order": "antiferromagnetic", "kind_of_order_is_decided_in_this_method": false}, "notes_on_the_results": {"notes": ["By Löwdin's projections, O's p orbital along the axis of Vzz holds 1.80 electrons, and the two across it 1.70 each on average. These counts move charge from anions to cations, so they compare only between sites with like neighbours, and to about 0.03 electron. In our tests an imbalance of under 0.2 electron followed the gradient poorly.", "At Fe and Te, a coarser mesh of k-points may change the gradient by up to a quarter, or by 0.04 × 10²¹ V/m² where it is small.", "Where the asymmetry is near 1, Vzz's sign and axis say little.", "The remaining notes are on the crystal's structure and ground state.", "The crystal's structure is within 0.1 Å of space group Cmmm.", "The crystal's relaxation began in space group P4/nmm with 6 atoms in the primitive cell, and didn't keep that symmetry.", "Another structure of this formula, one from Alexandria in space group Pm, lies 73 meV per atom below the crystal.", "Against the structure on which the magnetic orders were first compared, the lowest one's relaxation strains the crystal by up to 7.1%.", "The magnetic order is in doubt, since the runs that ranked the orders may have filled the orbitals differently."]}, "run_times": {"this_property": ["r²SCAN+rVV10 single point with electric field gradients, 2 runs (12 atoms, spin-polarised): 29 s (480 k-points) and 66 s (882 k-points) on 16 vCPUs (AMD EPYC).", "r²SCAN+rVV10 single point (12 atoms, 432 k-points, spin-polarised): 42 s on 16 vCPUs (AMD EPYC).", "Together these used 37 vCPU-minutes."]}}